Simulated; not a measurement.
{"formula": "CaLaPt2", "space_group": "Amm2", "property": "optical response and colour of a metal", "method": {"name": "r²SCAN", "program": "dft", "known_error": "In our tests on 21 metals, its reflectance near 633 nm missed the measured one by 4 percentage points in the median, but by 19 to 28 in copper, TiN and AuAl₂, and in an earlier test by 38 in VN."}, "notes": ["The spectrum is that of independent particles, without local fields or spin–orbit coupling. The free electrons' damping isn't calculated, but taken as 0.1 eV. The transitions between bands are smeared by 0.1 eV, and their lifetimes, which would smooth peaks and dips, are left out.", "A reflectance is a flat surface's at normal incidence, and the colour is that of its mirror reflection in daylight. They and ε are means over polarisations. The film is free-standing and has that mean ε, and the sunlight is AM1.5G. The sphere is far smaller than the wavelength, and a value for a range is a mean over photon energy.", "r²SCAN misplaces the f levels of La, so the transitions from or to them are unreliable.", "The lowest plasmon is taken as the first energy at which ε₁ rises through zero with an ε₂ under 2, or under 5 if that zero is sharp. The strongest peak of energy loss can lie far higher. Over 8 eV ε₁ often grazes zero, so the plasmon can be many eV wide, and another zero could have counted. Its energy hasn't been tested against measurement."], "values": {"unscreened_plasma_energy_of_free_electrons_eV": 4.02, "least_unscreened_plasma_energy_over_polarisations_eV": 3.62, "polarisation_of_plasmon_and_onset": "along a", "lowest_plasmon_eV": 10.39, "interband_onset_eV": null, "reflectance_percent": {"450 nm": 50, "550 nm": 47, "633 nm": 46, "650 nm": 47}, "permittivity_at_633_nm": {"ε1": 4.6, "ε2": 17}, "interband_ε2": {"0.5 eV": 22, "0.75 eV": 27, "1 eV": 14, "1.25 eV": 10, "1.5 eV": 12, "2 eV": 16, "3 eV": 15, "5 eV": 6.9}, "colour_CIELAB": {"L*": 74, "a*": 0, "b*": -2, "C*": 2}, "sunlight_absorbed_by_an_opaque_piece_percent": 51, "daylight_through_a_10_nm_film_percent": 27, "width_of_hyperbolic_range_eV": 0.0, "absorption_of_a_small_sphere_in_water_um2_per_um3": {"400 to 700 nm": 13, "700 to 1350 nm": 7.3}, "mean_interband_ε2_from_800_to_2500_nm": 17}, "structure": {"cell": {"a": 4.428, "b": 3.989, "c": 10.883}, "sites": [["Ca", "2a", 0, 0, 0], ["La", "2b", 0.5, 0, 0.28], ["Pt", "2a", 0, 0, 0.7208], ["Pt", "2b", 0.5, 0, 0.5541]], "relaxed_in": "r²SCAN", "starting_structure": "a calculated one from the Alexandria database"}, "ground_state": {"method": "r²SCAN", "program": "dft", "energy_above_hull_meV_per_atom": 0, "magnetic_order": "none"}, "notes_on_the_results": {"notes": ["The free electrons' plasma energy is 4.02 eV (4.3 along a, 4.2 along b and 3.6 along c). The plasmon is given for light polarised along a, where the crystal conducts best. That polarisation's ε₁ first rises through zero at 1.15 eV, but with an ε₂ of 13 that is too damped to count as a plasmon. The lowest zero that is sharp, or has little loss, is the plasmon at 10.39 eV. By axis, the lowest plasmons are: none under 8 eV (a zero at 1.15 eV is too damped) along a, 1.28 eV along b and none under 8 eV (a zero at 0.92 eV is too damped) along c.", "Up to 8 eV, the mean ε₂ of the transitions between bands has local peaks of 31 at 0.7 eV and 19 at 1.8 eV. For light polarised along a, the ε₂ of the transitions between bands is already over 1 at 0.3 eV, the lowest energy that is looked at, so no onset is given. A clear window, in which it stays under 1 just above the plasmon, is looked for only where the plasmon lies under 5 eV.", "At 633 nm, by axis, ε is −1.2 + 24i along a, 9.1 + 11i along b and 5.9 + 14i along c. Depending on the polarisation, it reflects 58% along a, 39% along b and 43% along c, a contrast of 19 points.", "Between 0.5 and 5 eV, a small sphere of it in water absorbs with its most prominent peak at 1.21 eV, where its cross-section for each volume is 13 μm² per μm³ and ε is −3.1 + 4.7i for the polarisation that absorbs most. By 5 eV that cross-section has risen further, to 71. The sphere's plasmon needs ε₁ near −3.5 and a small ε₂.", "From 2.21 eV to 3.85 eV, ε₁ is negative for one polarisation and positive for another, and that is the widest of several such stretches. But to count as hyperbolic it has to be larger in size than ε₂ in both, and no such range is 0.05 eV wide. Within that stretch it comes nearest at 2.83 eV, where ε is −5.2 + 15i along a, 2.3 + 13i along b and 7.4 + 20i along c."]}, "run_times": {"this_property": ["r²SCAN single point with independent-particle optics (4 atoms, 648 k-points, 55 empty bands, k·p interpolation between the k-points): 30 min on 4 vCPUs (AMD EPYC)."]}}